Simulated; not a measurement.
{"formula": "Cs3Li2GaMo4O16", "space_group": "I-42d", "property": "Bader charges", "method": {"name": "r²SCAN, with Bader's analysis of the density", "program": "our DFT code", "known_error": "In our tests on over 100 crystals, our DFT code's and VASP's mean charges of an element differed by 0.01 e in the median, and by about 0.3 e at most, in perchlorates, where our DFT code's match a calculation with all the electrons."}, "notes": ["Sites are numbered by element in the order of the structure's list, and are given only where an element's atoms differ by 0.05 e or more.", "A Bader charge is not an oxidation state: in a salt it's usually smaller, and in an alloy it also counts how the atoms share the space.", "Our own script averages the atoms' charges, and gives any maximum of the density on a bond between two like atoms of a non-metal or metalloid to those atoms.", "The remaining notes are on the crystal's structure and ground state.", "In a wide-gap oxide of Ti, V, Nb, Ta, Mo or W, the gap in r²SCAN is typically 0 to 15% below the measured edge of absorption, by our tests."], "values": {"mean_charges_e": {"Cs": 0.91, "Li": 0.9, "Ga": 2.0, "Mo": 2.7, "O": -1.08}, "charges_of_unlike_sites_e": {"O1": -1.07, "O2": -0.97, "O3": -1.21, "O4": -1.07}, "mean_basin_volumes_Å3": {"Cs": 34.2, "Li": 3.0, "Ga": 8.7, "Mo": 11.3, "O": 18.2}}, "structure": {"cell": {"a": 12.19, "c": 12.201}, "sites": [["Cs", "4a", 0, 0, 0], ["Cs", "8d", 0.3634, 0.25, 0.125], ["Li", "8d", 0.8757, 0.25, 0.125], ["Ga", "4b", 0, 0, 0.5], ["Mo", "16e", 0.0975, 0.1507, 0.2779], ["O", "16e", 0.0316, 0.6594, 0.0344], ["O", "16e", 0.071, 0.681, 0.4456], ["O", "16e", 0.084, 0.589, 0.6642], ["O", "16e", 0.1583, 0.2196, 0.9621]], "relaxed_in": "r²SCAN", "starting_structure": "a calculated one from the Materials Project"}, "ground_state": {"method": "r²SCAN", "program": "our DFT code", "energy_above_hull_meV_per_atom": 2, "magnetic_order": "none"}, "run_times": {"this_property": ["Our DFT code, r²SCAN single point with Bader charges (52 atoms, 45 k-points): 36 s on 16 vCPUs (AMD EPYC)."]}}